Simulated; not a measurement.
{"property": "adsorption energy beyond DFT", "adsorbate": "GaMe3", "adsorbate_name": "trimethylgallium", "adsorbate_formula": "C3H9Ga", "surface": "α-quartz SiO₂(0001) with 9.7 geminal silanols per nm²", "series": ["Adsorption of compounds of Ga on α-quartz SiO₂(0001) with 9.7 geminal silanols per nm², changing the ligands", "Adsorption of the compounds MMe3 on α-quartz SiO₂(0001) with 9.7 geminal silanols per nm², changing the central atom M", "Adsorption of GaMe3 on hydroxylated SiO₂, changing its form and face", "Adsorption of GaMe3 on α-quartz SiO₂(0001), changing how the surface is ended"], "definition": "The energy of the slab with one adsorbate, less those of the relaxed clean slab and the free adsorbate, so that a negative one means binding. It has no zero-point, thermal or spin–orbit term.", "slab": "The slab was cut from the bulk crystal, with five planes of Si. Its lowest layers are held at the bulk's places, and their cut bonds are capped with OH. Its top was annealed with the learned potential PET-MAD-S 1.6, and r²SCAN+rVV10 then chose among several forms. Its cell has 35 Si, 84 O and 28 H, and one adsorbate on one side, which is 0.70 per nm².", "structures": "A value beyond DFT is from single points on r²SCAN+rVV10's lattice and structures, and not at its own minimum. The structure with the adsorbate is the lowest found in which it stays whole, from poses that learned potentials proposed. Its Ga is bonded to 1 O of the surface.", "methods": {"RPA": "Exact exchange and the RPA's correlation on PBEsol's orbitals, with PAW, cutoffs of 570 eV for the orbitals and 200 eV for the response, and the DFT code's own corrections for that cutoff and for the mesh. It takes the whole slab, without spin, in a cell 24 Å high, with the Γ point, and the free adsorbate in a box. rSE adds renormalised single excitations.", "CCSD(T)-corrected": "The slab's value in RPA+rSE, plus CCSD(T)'s less RPA+rSE's on the slab's atoms that lie round the adsorbate, which are cut alike from the clean slab. With H on their 9 cut bonds they make a cluster of 2 separate pieces, H8O7Si3 and H8O5Si3. CCSD(T) is MP2, extrapolated from triple- and quadruple-zeta sets with half of the counterpoise correction, plus its difference from MP2 in the smaller set, with frozen cores, frozen natural orbitals and a tolerance of 1 meV. The sets are correlation-consistent, with diffuse functions on O, and core–valence ones on Ga, with a pseudopotential past Ni. The cluster's RPA is extrapolated like its MP2, and its functionals take the larger set.", "the functionals": "Plane-wave PAW DFT, with a dipole correction and Gaussian smearing of 0.01 eV, extrapolated to none. r²SCAN+rVV10 relaxed the slabs at a cutoff of 570 eV with the Γ point. rev-vdW-DF2, RPBE-D3, HSE06-D3 and ωB97M-V are self-consistent single points on those structures, at 510 eV (570 for ωB97M-V). D3 is the dftd3 library's, with zero damping for RPBE and Becke–Johnson damping for HSE06. The free adsorbate is in a box, at Γ, relaxed from a conformer that the learned potential OrbMol chose. The DFT code's cutoffs are the middle of a smooth edge, and its single points have its search for lower electronic states. The slab's runs have no spin, and that with the adsorbate was tested for a magnetic state."}, "known_errors": {"beyond DFT": "This sort of face and adsorbate is unchecked against measurements. Against 14 measured energies of small molecules on hydroxylated silica, CCSD(T)-corrected erred by 0.43 eV (79%) on average, nearly all by binding too strongly, which missed our marks; r²SCAN+rVV10 erred by 0.51 eV (95%) in the same cases. All but one set a powder against the best site of one patch of glass, which is a hollow or a strained Si. In tests of convergence alone, a finer mesh or a higher response cutoff moved the RPA by 0.01 eV (1%) on average. A larger cluster moved the corrected value by 0.01 eV (1%). It also keeps the difference between RPA+rSE in plane waves and in Gaussians, which was 0.02 eV (2%) on average and 0.09 eV at most.", "the functionals": "Against 14 measured energies of small molecules on hydroxylated silica, r²SCAN+rVV10 failed our check. It missed them by 0.51 eV on average (95% of their mean), mostly binding too strongly, and changes between like cases by 0.30 eV (326%). The other methods' errors in the energies were 83% in rev-vdW-DF2, 78% in RPBE-D3, 101% in HSE06-D3 and 93% in ωB97M-V. All but one of those cases set a powder against the best site of a small patch of glass, which has deep hollows and strained Si. They leave out additions across a Si–O bond, by a rule made after the first results. On quartz, the one crystal, r²SCAN+rVV10's error was 5%. None of those adsorbates had Ga. In 76 adsorptions of molecules on silicon and, less often, its oxide and nitride, mostly weak ones, the mean differences from our values corrected to CCSD(T) were 8% (0.05 eV) for r²SCAN+rVV10, 10% for rev-vdW-DF2, 12% for ωB97M-V, 15% for RPBE-D3 and 17% for HSE06-D3. In 70 random cases, two searches that were at least as thorough as this one differed by over 0.05 eV in five (by up to 1.2 eV, or about 50%), and in a sixth only one of them found a minimum with the molecule whole. So a lower structure is missed in a few per cent or more. In 25 cases, 1.3 to 2 times the area moved the energy by 0.02 eV on average (1%), and 0.19 at most. In 27 cases on nine crystalline faces, a slab half as thick again moved it by 0.01 eV on average (1%) and 0.08 at most, but on rutile TiO₂(110) the thickness moved it by up to 0.3 eV (12%)."}, "adsorption_energy_eV": {"CCSD(T)-corrected": -0.59, "RPA+rSE": -0.63, "RPA": -0.46, "r²SCAN+rVV10": -0.73, "rev-vdW-DF2": -0.52, "RPBE-D3": -0.43, "HSE06-D3": -0.67, "ωB97M-V": -0.68}, "agreement": "All the methods agree on the sign.", "by_how_much_each_binds_more_than_that_CCSD(T)_value_percent": {"RPA+rSE": 7, "RPA": -22, "r²SCAN+rVV10": 24, "rev-vdW-DF2": -12, "RPBE-D3": -27, "HSE06-D3": 14, "ωB97M-V": 15}, "parts_of_RPA+rSE_eV": {"without_correlation": 0.51, "RPA_correlation": -0.97, "single_excitations": -0.17}, "the_cluster": {"adsorption_energy_on_it_alone_eV": {"r²SCAN+rVV10": -0.53, "ωB97M-V": -0.47, "Hartree–Fock": 0.25, "MP2": -0.42, "RPA": -0.32, "RPA+rSE": -0.48, "CCSD(T)": -0.43}, "the_slab's_CCSD(T)_value_with_r²SCAN+rVV10_in_place_of_RPA+rSE_eV": -0.63, "whole_counterpoise_correction_of_extrapolated_MP2_eV": 0.015, "largest_T1_diagnostic": 0.012, "structure": {"about": "In Å, with z along the outward normal. The cluster's last 9 H are its caps.", "adsorbate": ["Ga 0.00 0.00 0.00", "C 0.64 1.88 0.00", "H -0.14 2.55 0.35", "H 0.93 2.21 -1.00", "H 1.51 2.00 0.64", "C 1.36 -1.46 -0.04", "H 1.55 -1.84 -1.05", "H 0.97 -2.30 0.52", "H 2.33 -1.20 0.40", "C -1.77 -0.45 0.70", "H -1.77 -0.45 1.80", "H -2.52 0.28 0.39", "H -2.09 -1.44 0.38"], "cluster": ["Si 1.65 -1.90 -4.76", "Si 0.71 2.82 -4.77", "O -1.92 0.78 -4.32", "O 2.69 -0.80 -4.18", "O 1.78 3.89 -4.23", "O 1.18 -2.76 -3.48", "O 0.25 1.94 -3.48", "Si -0.08 -3.67 -3.01", "Si -1.07 1.15 -3.00", "Si 3.71 -0.48 -2.96", "Si 2.72 4.30 -2.97", "O -1.05 -2.74 -2.07", "O -1.98 2.13 -2.06", "O 2.98 0.50 -1.88", "O 1.80 5.21 -1.97", "H -2.00 -2.98 -2.06", "H -2.93 1.92 -2.02", "H 2.33 0.12 -1.26", "H 0.85 5.00 -1.94", "O -0.56 -0.14 -2.15", "O 4.42 -1.76 -2.29", "O 3.51 3.09 -2.25", "H -0.88 -1.07 -2.24", "H 4.00 -2.63 -2.10", "H 3.14 2.21 -2.02", "H 2.32 -2.74 -5.78", "H 0.45 -1.28 -5.38", "H 1.37 1.98 -5.81", "H -0.47 3.46 -5.38", "H -2.55 0.11 -4.61", "H -0.87 -4.01 -4.22", "H 0.58 -4.80 -2.31", "H 4.84 0.32 -3.49", "H 3.84 5.14 -3.46"]}}, "run_times": ["r²SCAN+rVV10 and ωB97M-V on capped clusters or the free adsorbate, in a quadruple-zeta basis, in the DFT code (47 atoms): 12 s on one H200.", "r²SCAN+rVV10 and ωB97M-V on capped clusters or the free adsorbate, in a quadruple-zeta basis, in the DFT code (13 atoms): 10 s on 16 vCPUs (AMD EPYC).", "MP2 on capped clusters or the adsorbate, in triple- and quadruple-zeta bases, in the DFT code (47 atoms): 122 s on one H200.", "MP2 on capped clusters or the adsorbate, in triple- and quadruple-zeta bases, in the DFT code (13 atoms): 11 s on 16 vCPUs (AMD EPYC).", "the RPA on PBEsol's orbitals, for capped clusters or the adsorbate, in triple- and quadruple-zeta bases, in the DFT code (47 atoms): 115 s on one H200.", "the RPA on PBEsol's orbitals, for capped clusters or the adsorbate, in triple- and quadruple-zeta bases, in the DFT code (13 atoms): 14 s on 16 vCPUs (AMD EPYC).", "CCSD(T) on capped clusters or the free adsorbate, in a triple-zeta basis, in the DFT code (47 atoms): 50 s on one H200.", "CCSD(T) on capped clusters or the free adsorbate, in a triple-zeta basis, in the DFT code (13 atoms): 20 s on 16 vCPUs (AMD EPYC).", "the RPA on PBEsol's orbitals, in the DFT code (160 atoms): 75 s on one H200.", "the RPA on PBEsol's orbitals, in the DFT code (147 atoms): 77 s on one H100.", "the RPA on PBEsol's orbitals, for the free adsorbate, in the DFT code (13 atoms): 46 s on one H100."]}